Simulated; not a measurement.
{"formula": "SmPdAs", "space_group": "P6_3mc", "property": "Seebeck coefficient against doping and temperature", "of": {"carriers": "electrons"}, "method": {"name": "Boltzmann equation at a constant relaxation time, on r²SCAN's bands with spin–orbit coupling", "program": "VASP 6.6.1 and BoltzTraP2 26.3.1", "known_error": "In our tests on six undoped semimetals at 300 K, it had the wrong sign in four, and missed the measured coefficients by 9 to 177 μV/K. In later tests with our DFT code on ScAs and WSi₂, whose bands overlap by over 1 eV, it had the right signs, and missed their small coefficients by up to 7 μV/K. Our only test on a doped crystal whose bands overlap by over 0.1 eV in r²SCAN was Cu₃SbSe₄, which is really a semiconductor, and there it missed measured coefficients by up to 340 μV/K."}, "notes": ["The bands are VASP's, with its own PAW files, since our DFT code can't give spin–orbit coupling with the PAW files that we made to hold 4f in the core. So their gap without the coupling can differ from the ground state's.", "Each mass is that of one parabolic band with as many electrons and the same conductivity or Seebeck coefficient. Those are of the electrons alone, and count the undoped crystal's own among them.", "The values without an axis are for grains of all orientations side by side.", "While one sign of carrier conducts, the coefficient depends on how the relaxation time changes with energy, and not on its length. The second set of values has scattering in proportion to the density of states, which in doped crystals missed measurements by more, nearly always falling short, and sometimes had the wrong sign. Among undoped semimetals it had the measured sign in CoSi, NbP, NbAs, TaAs and ScAs, but on r²SCAN's bands not in Fe₂VAl.", "Doping only moves the Fermi level in the static crystal's bands, which is crude at 10²¹ per cm³. Phonon drag and polarons are left out, and whether the crystal can be so doped or so heated isn't calculated.", "The remaining notes are on the crystal's structure and ground state.", "Sm is calculated as trivalent, with its 4f electrons held in the core, so their moment and levels are left out. Its PAW file is pslibrary's, regenerated with an added f projector that was set by agreement with VASP."], "caution": "Some of these results are doubtful; see the notes after them.", "values": {"net_doping_per_cm3": [1e+18, 1e+19, 1e+20, 1e+21], "seebeck_coefficient_microvolt_per_K": {"300 K": [-13, -13, -17, -36], "600 K": [-12, -13, -18, -54], "900 K": [-8, -8, -13, -50]}, "seebeck_coefficient_with_scattering_by_density_of_states_microvolt_per_K": {"300 K": [94, 94, 90, 51], "600 K": [107, 107, 111, 119], "900 K": [91, 92, 95, 116]}, "seebeck_coefficient_by_axis_microvolt_per_K": {"a": {"300 K": [-7, -7, -10, -24], "600 K": [2, 2, -2, -33], "900 K": [12, 12, 8, -23]}, "c": {"300 K": [-46, -47, -53, -81], "600 K": [-85, -85, -92, -125], "900 K": [-106, -107, -112, -142]}}, "conductivity_over_relaxation_time_1e18_per_ohm_m_s": {"300 K": [49, 49, 50, 60], "600 K": [56, 56, 57, 65], "900 K": [66, 66, 66, 72]}, "conductivity_over_relaxation_time_by_axis_1e18_per_ohm_m_s": {"a": {"300 K": [62, 62, 63, 71], "600 K": [70, 70, 70, 75], "900 K": [83, 83, 82, 83]}, "c": {"300 K": [23, 23, 24, 40], "600 K": [28, 28, 29, 45], "900 K": [34, 34, 35, 49]}}, "undoped_seebeck_coefficient_microvolt_per_K": {"300 K": -13, "600 K": -12, "900 K": -7}, "undoped_seebeck_coefficient_with_scattering_by_density_of_states_microvolt_per_K": {"300 K": 94, "600 K": 107, "900 K": 91}, "undoped_seebeck_coefficient_by_axis_microvolt_per_K": {"a": {"300 K": -7, "600 K": 2, "900 K": 12}, "c": {"300 K": -46, "600 K": -85, "900 K": -106}}, "undoped_conductivity_over_relaxation_time_1e18_per_ohm_m_s": {"300 K": 49, "600 K": 56, "900 K": 66}, "undoped_conductivity_over_relaxation_time_by_axis_1e18_per_ohm_m_s": {"a": {"300 K": 62, "600 K": 70, "900 K": 83}, "c": {"300 K": 23, "600 K": 28, "900 K": 34}}, "undoped_carriers_of_each_sign_per_cm3": {"300 K": 4.3e+20, "600 K": 5.3e+20, "900 K": 6.6e+20}, "fermi_level_above_the_conduction_band_bottom_eV": {"300 K": [0.05, 0.05, 0.06, 0.11], "600 K": [0.02, 0.02, 0.02, 0.09], "900 K": [-0.03, -0.03, -0.02, 0.05]}, "conductivity_mass_in_electron_masses": {"300 K": [1.0, 1.0, 1.1, 1.2], "600 K": [1.2, 1.2, 1.2, 1.2], "900 K": [1.3, 1.3, 1.3, 1.3]}, "seebeck_mass_in_electron_masses": {"300 K": [3.4, 3.4, 3.4, 4.1], "600 K": [4.2, 4.2, 4.2, 4.6], "900 K": [4.4, 4.4, 4.4, 4.5]}, "highest_power_factor_over_relaxation_time_1e10_W_per_m_K2_s": {"300 K": 7.9, "600 K": 19, "900 K": 18}, "doping_at_that_power_factor_per_cm3": {"300 K": 1e+21, "600 K": 1e+21, "900 K": 1e+21}, "seebeck_coefficient_at_that_power_factor_microvolt_per_K": {"300 K": -36, "600 K": -54, "900 K": -50}, "overlap_of_these_bands_eV": 0.86}, "structure": {"cell": {"a": 4.331, "c": 7.679}, "sites": [["Sm", "2a", 0, 0, 0], ["Pd", "2b", "1/3", "2/3", 0.2371], ["As", "2b", "1/3", "2/3", 0.7628]], "relaxed_in": "r²SCAN", "starting_structure": "a calculated one from the Materials Project"}, "ground_state": {"method": "r²SCAN", "program": "our DFT code", "energy_above_hull_meV_per_atom": 0, "magnetic_order_without_4f_moments": "none"}, "notes_on_the_results": {"notes": ["The undoped crystal's own electrons and holes change the coefficient by 10 μV/K or more up to 10²¹ per cm³ at 300 K, up to 10²¹ at 600 K and up to 10²¹ at 900 K, and the second set's often at heavier doping and lower temperature too. Those values hang on the overlap, and on giving electrons and holes the same relaxation time. r²SCAN can close a real gap. In our DFT code and without spin–orbit coupling, HSE06 gives these bands no gap.", "The bands have an overlap of 0.86 eV, against an overlap of 0.88 eV without spin–orbit coupling. A narrow gap or an overlap can change much with the method, and these results with it. The 4f electrons of Sm are held in the core. That leaves out their moments, which would scatter the carriers, and their levels, which may lie in the gap and trap them.", "Within 0.3 eV of their bottom, the conduction bands have minima at M (3 valleys), at a point near k = (0.12, 0, 0) (one valley, 0.15 eV higher) and at M (3 valleys, 0.27 eV higher). Here k is in the reciprocal axes of the conventional cell. Valleys with a barrier of under 15 meV between them count as one.", "BoltzTraP2 interpolated the bands from 710 k-points that symmetry leaves distinct, and misses further points in and around the overlap by about 3 meV.", "If the real crystal has a gap, even HSE06 may leave it too narrow or closed, since the structure was relaxed without one, which can move the bonds that set it.", "The undoped values hang on the overlap, and the coefficient above all on the assumption that electrons and holes have the same relaxation time. At 300, 600 and 900 K the two sets disagree even in its sign, so the bands alone don't settle it.", "The highest power factor is sought among the dopings of 10¹⁷ to 10²¹ per cm³ that give the coefficient the carriers' own sign, and leave the Fermi level within 0.5 eV of the overlap. At 300, 600 and 900 K it is still rising at one of those limits. At 300, 600 and 900 K its coefficient is under 100 μV/K in size, so the carriers' own conduction of heat would leave a poor thermoelectric."]}, "run_times": {"this_property": ["VASP, r²SCAN single point, 2 runs (6 atoms): 43 s (75 k-points, light settings) and 2.8 min (486 k-points) on 4 vCPUs (AMD EPYC).", "VASP, r²SCAN single point with band energies (6 atoms, 405 k-points, bands at 90 k-points): 4.8 min on 4 vCPUs (AMD EPYC).", "VASP, r²SCAN+SOC single point with band energies, 4 runs (6 atoms, 600 k-points): from 13 min (bands at 36 k-points) to 51 min (bands at 243 k-points) on 16 vCPUs, summing to 2.5 h.", "BoltzTraP2, band interpolation and Boltzmann transport (6 atoms, 22 bands, 710 irreducible k-points): 41 s on 4 vCPUs (Intel Xeon).", "BoltzTraP2, band interpolation and search for valleys (6 atoms, 22 bands, 710 irreducible k-points): 30 s on 4 vCPUs (Intel Xeon).", "Together these used 40 vCPU-hours."]}}